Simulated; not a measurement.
{"formula": "Ni3(BO3)2", "space_group": "Pnnm", "property": "the electronic and static permittivities, Born charges and optical vibrations at Γ", "method": {"name": "the dielectric response, starting from the crystal as relaxed in revPBE+D3", "program": "our DFT code", "run_in": "revPBE+D3", "as_run": ["Our DFT code calculated the response to a field and the vibrations at Γ by perturbation theory in revPBE+D3, for the relaxed crystal, in its magnetic order and averaged over that order's domains."], "by_quantity": ["birefringence: revPBE+D3, of the electrons alone, at long wavelengths; in size", "refractive index: revPBE+D3, of the electrons alone, at long wavelengths"], "in_general": "Perturbation theory gives the electronic permittivity and, except in most magnets, the Born charges. Where it can't take the ground state's functional, another stands in. Harmonic vibrations give the ions' part. Against measurements, r²SCAN's electronic permittivity was typically 5% off (HSE06's 2%), at worst 31% high or 66% low, and the top frequency 3%. Across 120 crystals, r²SCAN's static permittivity was typically 4% off below 20, and 21% above. Our DFT code gives the electrons' response and force constants. A repeat uses VASP. Our own scripts take slopes where runs give only forces or Berry phases, impose symmetry and sum rules, find the modes, and apply Gonze and Lee's formulas.", "caveats": ["In our tests r²SCAN's ε∞ was 7% above measurement in GaAs, but 29% in Cu₂O, whose band edge has d states."]}, "notes": ["Our DFT code calculated the response to a field and the vibrations at Γ by perturbation theory in revPBE+D3, for the relaxed crystal, in its magnetic order and averaged over that order's domains."], "caution": "Some of these results are doubtful; see the notes after them.", "values": {"electronic_permittivity": 6.17, "static_permittivity": 10.0, "refractive_index": 2.484, "birefringence": 0.153, "lowest_optical_vibration_at_Γ_in_cm⁻¹": 124, "highest_vibration_at_Γ_without_the_longitudinal_shift_in_cm⁻¹": 1236, "highest_vibration_at_Γ_with_the_longitudinal_shift_in_cm⁻¹": 1319}, "structure": {"cell": {"a": 4.474, "b": 5.433, "c": 8.305}, "sites": [["Ni", "2a", 0, 0, 0], ["Ni", "4f", 0, 0.5, 0.1839], ["B", "4g", 0.4595, 0.2543, 0], ["O", "4g", 0.2442, 0.6757, 0], ["O", "8h", 0.2003, 0.7022, 0.3587]], "relaxed_in": "revPBE+D3", "starting_structure": "a measured one from the Crystallography Open Database"}, "notes_on_the_results": {"notes": ["Electronic permittivity ε∞, with the ions held: 6.65 along a, 5.97 along b and 5.88 along c, with a mean of 6.17. Well below the gap and above the vibrations, the mean gives a refractive index of 2.484, and the birefringence is 0.153. In revPBE+D3, whose gaps are usually too narrow, the least direct gap is only 1.22 eV, so the index and the figures that follow from it may be too large. In our tests r²SCAN's ε∞ was 7% above measurement in GaAs, but 29% in Cu₂O, whose band edge has d states.", "Born charges in e, as means over directions: Ni1 +1.89 (principal values +1.15, +1.96 and +2.55), Ni2 +2.10 (principal values +1.86, +2.13 and +2.30), B +2.29 (principal values +1.10, +2.21 and +3.56), O1 −1.91 (principal values −2.81, −1.67 and −1.25), O2 −1.71 (principal values −2.10, −1.60 and −1.44).", "Static permittivity, with the ions free and the cell held: 11.0 along a, 10.1 along b and 8.79 along c, with a mean of 9.95. Of the 3.78 that the ions add to the mean, 0.56 comes from the vibration at 304 cm⁻¹ (kinetic energy 51% O, 33% Ni and 16% B), 0.51 from that at 346 cm⁻¹ (54% Ni and 40% O) and 0.42 from that at 326 cm⁻¹ (54% Ni and 39% O). The lowest vibration that adds 0.1 or more is at 242 cm⁻¹ (88% Ni), and adds 0.20. The polar vibrations' mean frequency, weighted by what each adds and taken over inverse squares, is 360 cm⁻¹. That leaves out those under 225 cm⁻¹, which together add only 0.06.", "Optical vibrations at Γ, without the longitudinal shift, run from 124 to 1236 cm⁻¹, and number 63. The lowest one's kinetic energy is 57% Ni and 36% O, and the highest one's 74% B and 26% O. With the field that a long polar wave brings, the highest frequency in any direction is 1319 cm⁻¹."], "on_the_method": {"caveats": ["In revPBE+D3, whose gaps are usually too narrow, the least direct gap is only 1.22 eV, so the index and the figures that follow from it may be too large.", "D3's coefficients change steeply with this crystal's size, which may have given it a false cell, energy, modulus or magnetic order."]}}, "run_times": {"this_calculation": ["Our DFT code, revPBE+D3 DFPT Γ-point phonons, permittivity and Born charges with their ground state (44 atoms, 60 k-points, 144-point k-mesh for the field's response in a reduced basis, spin-polarised): 2.3 h on 32 vCPUs (AMD EPYC)."]}}